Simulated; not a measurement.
{"formula": "SrO2", "space_group": "Pnma", "property": "point defect", "of": {"defect": "O vacancy", "site": ["O", "4c", 0.3705, 0.25, 0.574]}, "method": {"name": "r²SCAN supercell at one k-point, searched from several starting structures in PBEsol, corrected for its size, and set against HSE06's band edges", "program": "VASP 6.6.1, with our DFT code for the band edges and the permittivity, and pydefect 0.10.1 for the correction", "known_error": "Seven anion vacancies' levels were 0.6 eV from measured ones on average; formation energies were 0.5 eV off for Schottky and Frenkel pairs, nearly all in halides, and a like calculation of neutral oxygen vacancies was 0.8 eV off."}, "notes": ["Charges from +2 to −4 were calculated, in a supercell of 48 atoms whose images lie 9.8 Å apart. There, at one mean-value k-point, away from Γ, VASP relaxed eleven defect structures with PBEsol, and then, with r²SCAN, the best at each charge that the defect held. A relaxation stops, often at its first step in the second functional, once it is predicted to gain under 4 meV more in the first or 8 meV in the second, and that gain is counted. One that runs out of steps may have up to 50 meV left. The size correction (after Kumagai and Oba) uses a static permittivity of 7.8 to 10.2 by axis. Of two sites it is on the one that is lowest at a charge of 0, by 0.00 eV in PBEsol. Its other charges were started only there, and on another site its levels may differ.", "Only the nearest neighbours are listed, so longer bonds may be left out.", "The remaining notes are on the crystal's structure and ground state.", "The crystal's structure is within 0.1 Å of space group Immm.", "The gap in r²SCAN is typically 20 to 30% too narrow, by our tests."], "caution": "Some of these results are doubtful; see the notes after them.", "values": {"stable_charges": null, "transition_levels": null, "formation_energy_with_fermi_level_at_valence_band_top_eV": null, "formation_energy_with_fermi_level_in_mid_gap_eV": null}, "structure": {"cell": {"a": 8.462, "b": 4.896, "c": 4.402}, "sites": [["Sr", "4c", 0.125, 0.25, 0.2427], ["O", "4c", 0.3705, 0.25, 0.574], ["O", "4c", 0.3798, 0.25, 0.9135]], "relaxed_in": "r²SCAN", "starting_structure": "a calculated one from the Materials Project"}, "ground_state": {"method": "r²SCAN", "program": "our DFT code", "energy_above_hull_meV_per_atom": 23, "magnetic_order": "none"}, "notes_on_the_results": {"notes": ["The band edges are HSE06's, by our DFT code, 4.3 eV apart. Aligned by the mean electrostatic potential, HSE06's valence-band top lies 0.86 eV below r²SCAN's, and its conduction-band bottom 0.69 eV above r²SCAN's, whose gap is 2.70 eV with the supercell's settings. Unless it is said below, a deep level stays put while those edges move, so its depth changes by that edge's shift.", "The defect's levels aren't settled, since at a charge of −4 the whole cell rearranged. Started from the same rearrangement, the perfect supercell gains nothing that matters in PBEsol, so the rearrangement is the defect's own, and reaches too far for this cell.", "The study goes on without counting those runs of the defect, so none of the numbers below is settled. That leaves no calculated state at a charge of −4, though one there may be stable. It may lie far lower, so any formation energy below may be far too high, and any charge beyond those that were calculated is a guess. As the Fermi level rises through the gap, the defect's charge goes from 0 to −1, then −3. (0/−1) lies 2.10 eV above the valence-band top and 2.15 eV below the conduction-band bottom. (−1/−3) lies 2.42 eV above the valence-band top and 1.83 eV below the conduction-band bottom. It takes more than one electron at once (negative U), and there the charge −2 lies 2.27 eV higher.", "At a charge of 0, its nearest O (at first 1.50 Å away) moves about 0.25 Å inwards. At a charge of −1, with one unpaired electron and 94% of the atoms' spin on two O, its nearest O (at first 1.50 Å away) moves about 0.15 Å inwards. At a charge of −3, with one unpaired electron and 94% of the atoms' spin on two O, one O atom nearby moves 1.6 Å, to lie between two empty sites, and then has 4 Sr at 2.28 to 2.46 Å.", "Formation energy, not settled: 0.39 eV with the Fermi level in mid-gap (0.42 eV at the valence-band top and −5.40 eV at the conduction-band bottom), with a chemical potential, counted from the element at 0 K, of −0.27 eV for O, in equilibrium with solid SrO from the Materials Project. By these energies the crystal can't form from O₂ at 1000 K and 1 bar (−1.10 eV for O), so the growth that needs the least of that gas is taken, whether or not it is the best. Where the energy is below zero, the defect would form until it had moved the Fermi level.", "At a charge of 0 the defect can capture an electron from the conduction-band bottom, which frees 2.15 eV. Its luminescence isn't settled, since its levels aren't, so these numbers are only for information. The atoms then move, by 3.9 amu^½ Å in mass-weighted distance, and give 2.09 eV to phonons, so the emission peaks at 0.07 eV. Of that relaxation, 0.29 eV is the correction for the cell's size, mostly for the ions' polarisation beyond it. The motion and its forces are only those within the cell. By the forces that set off that motion, the phonons' mean energy is 33 meV, and so the Huang–Rhys factor is 64. That makes the band 0.62 eV wide at half its height in the cold, and 0.82 eV at 300 K. The two states' parabolas cross 0.00 eV up, which is the classical barrier to capture without light. Any error in HSE06's gap passes into these energies.", "At a charge of −3 and −4 at least one starting structure didn't settle, or rearranged the whole cell, and is left out.", "These further numbers aren't settled. A state at a charge of −4 isn't counted, since the whole cell rearranged. If it is counted, then by r²SCAN's own states, at 0, −1, −2, −3 and −4, (−3/−4) lies 1.58 eV below the conduction-band bottom.", "The remaining notes are on the crystal's structure and ground state.", "The crystal's relaxation moved far from the starting structure.", "The crystal lies 23 meV per atom above another structure of this formula, one from OQMD in space group C2/c.", "Another structure of this formula, a measured one (COD 1010114) in space group I4/mmm, lies 13 meV per atom below the crystal."]}, "run_times": {"this_property": ["Our DFT code, r²SCAN single point, 2 runs (12 atoms): 8 s (48 k-points) and 10 s (216 k-points) on 4 vCPUs (AMD EPYC).", "Our DFT code, HSE06 single point with band energies (12 atoms, 75 k-points, bands at 3 k-points): 46 s on 16 vCPUs (AMD EPYC).", "Our DFT code, r²SCAN single point with band energies (12 atoms, 108 k-points, bands at 4 k-points): 9 s on 4 vCPUs (AMD EPYC).", "Our DFT code, r²SCAN DFPT Γ-point phonons, permittivity and Born charges with their ground state (12 atoms, 72 k-points, further k-points of its own for the field's response): 20 s on 16 vCPUs (AMD EPYC).", "pydefect, finite-size charge corrections, 16 runs: 1 to 3 s each on 4 vCPUs, summing to 39 s.", "Its runs, timed or not, include those on the perfect crystal, and any on an element, but not those behind its hull of competing phases."]}}